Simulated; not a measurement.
{"formula": "DyPt3B", "space_group": "P4mm", "property": "electric field gradients and quadrupole couplings", "method": {"name": "r²SCAN", "program": "our DFT code", "known_error": "These runs use's own PAW data, which differ from the ground state's."}, "notes": ["The gradients are for atoms at rest. Vzz is the tensor's principal value of largest size. A coupling is the size of eQVzz/h, for the isotope's tabulated quadrupole moment Q (Stone, IAEA, INDC(NDS)-0833, 2021). A site's number counts its element's sites in the structure's order.", "Spin–orbit coupling is left out, which can move the gradients at and beside Pt. In our tests it moved some heavy elements' by next to nothing, and Bi's in Bi₂Se₃ by over half.", "In our tests on five metals of lanthanides with 4f in the core, each relaxed in both codes, our DFT code's and VASP's gradients at atoms other than the lanthanide and Pt differed by up to a quarter, and small ones and their asymmetries by more.", "Any hyperfine field from the 4f moments of Dy is left out.", "The remaining notes are on the crystal's structure and ground state.", "Dy is calculated as trivalent, with its 4f electrons held in the core, so their moment and levels are left out. Its PAW file is pslibrary's, regenerated with an added f projector that was set by agreement with VASP.", "The ground state's values with spin–orbit coupling are our DFT code's without it, plus the changes that VASP finds in r²SCAN, since our DFT code can't add it with our PAW files that hold 4f electrons in the core."], "caution": "Some of these results are doubtful; see the notes after them.", "structure": {"cell": {"a": 3.952, "c": 5.041}, "sites": [["Dy", "1a", 0, 0, 0], ["Pt", "1b", 0.5, 0.5, 0.1229], ["Pt", "2c", 0.5, 0, 0.5233], ["B", "1b", 0.5, 0.5, 0.716]], "relaxed_in": "r²SCAN", "starting_structure": "a calculated one from the Open Quantum Materials Database"}, "values": {"sites": {"Dy": {"Vzz_1e21_V_per_m2": null}, "Pt1": {"Vzz_1e21_V_per_m2": -31.9, "asymmetry": 0.0, "Vzz_axis": "along c (towards a neighbouring B)"}, "Pt2": {"Vzz_1e21_V_per_m2": 20.9, "asymmetry": 0.52, "Vzz_axis": "along c"}, "B": {"Vzz_1e21_V_per_m2": -0.8, "asymmetry": 0.0, "isotope": "11B", "quadrupole_coupling_size_MHz": 0.788, "highest_NQR_line_MHz": 0.394}}}, "ground_state": {"method": "r²SCAN", "program": "our DFT code", "energy_above_hull_meV_per_atom": 0, "magnetic_order_without_4f_moments": "none"}, "notes_on_the_results": {"notes": ["In 10²¹ V/m², Vzz comes out as +4.46 (asymmetry 0.00) at Dy. That isn't given as a value, since the 4f electrons are frozen as a round shell, which leaves out their own gradient.", "By Löwdin's projections in our DFT code, Pt1's d orbitals hold 8.95 electrons, and dxy + dx²−y² − (dxz + dyz)/2 − dz² is +0.18, with z along the axis of Vzz; Pt2's d orbitals hold 8.91 electrons, and dxy + dx²−y² − (dxz + dyz)/2 − dz² is −0.12, with z along the axis of Vzz. These counts move charge from anions to cations, so they compare only between sites with like neighbours, and to about 0.03 electron. A positive imbalance makes Vzz more positive, but uneven p orbitals, which aren't counted, often outweigh it.", "The gradient at Pt1 and Pt2 is what is left of large parts that cancel.", "At B, a coarser mesh of k-points may change the gradient by up to a quarter, or by 0.04 × 10²¹ V/m² where it is small.", "We haven't compared a gradient at Pt1 and Pt2 with measurement, so the known error doesn't cover it."]}, "run_times": {"this_property": ["Our DFT code, r²SCAN single point with electric field gradients (5 atoms, 4,950 k-points): 4.6 min on 4 vCPUs (Intel Xeon).", "Our DFT code, r²SCAN single point with electric field gradients on a coarser k-mesh as a check (5 atoms, 2,304 k-points): 50 s on 4 vCPUs (Intel Xeon).", "Our DFT code, r²SCAN single point (5 atoms, 1,134 k-points): 13 s on 4 vCPUs (AMD EPYC).", "Together these used 23 vCPU-minutes."]}}